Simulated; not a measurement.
{"formula": "Y4MgS7", "space_group": "Cm", "property": "piezoelectric response", "method": {"name": "r²SCAN, from the Berry phases and stresses of strained cells, the Born charges and the vibrations at Γ, at 0 K", "program": "dft", "known_error": "In our tests of r²SCAN on three crystals like wurtzite, d₃₃ was 2 to 20% from the measured one, and a soft crystal's coefficients, or those whose electrons' and atoms' parts largely cancel, can be much further off."}, "notes": ["The coefficients are the independent ones of one domain, in Voigt's notation, with x along a and y in the plane of a and b. e is for a held strain, and d for a free crystal. Both change sign in the inverted crystal.", "The remaining notes are on the crystal's structure and ground state.", "The gap in r²SCAN is typically 20 to 30% too narrow, by our tests."], "caution": "Some of these results are doubtful; see the notes after them.", "values": {"largest_longitudinal_e_C_per_m2": null, "largest_longitudinal_d_pC_per_N": null, "largest_shear_d_pC_per_N": null, "size_of_hydrostatic_d_pC_per_N": null, "largest_longitudinal_g_mV_m_per_N": null, "largest_thickness_coupling_k2_percent": null, "largest_shear_thickness_coupling_k2_percent": null, "largest_clamped_film_e31f_C_per_m2": null, "largest_harvesting_figure_GPa": null, "e_C_per_m2": null, "d_pC_per_N": null}, "structure": {"cell": {"a": 12.589, "b": 3.804, "c": 11.485, "beta": 105.22}, "sites": [["Y", "2a", 0, 0, 0], ["Y", "2a", 0.1176, 0, 0.4375], ["Y", "2a", 0.307, 0, 0.2018], ["Y", "2a", 0.6929, 0, 0.7961], ["Mg", "2a", 0.89, 0, 0.5844], ["S", "2a", 0.0378, 0, 0.7831], ["S", "2a", 0.2718, 0, 0.6515], ["S", "2a", 0.3394, 0, 0.953], ["S", "2a", 0.5048, 0, 0.516], ["S", "2a", 0.6602, 0, 0.0577], ["S", "2a", 0.7479, 0, 0.366], ["S", "2a", 0.9636, 0, 0.2211]], "relaxed_in": "r²SCAN", "starting_structure": "a calculated one from the Materials Project"}, "ground_state": {"method": "r²SCAN", "program": "dft", "energy_above_hull_meV_per_atom": 24, "magnetic_order": "none"}, "notes_on_the_results": {"notes": ["The numbers that follow are only as calculated, and are too unsure to count as results. A small error in the forces would change the coefficients e by more than a quarter, mostly through the vibration at 32 cm⁻¹. That vibration's kinetic energy is 55% S and 44% Y.", "Piezoelectric stress coefficients, with x along a and y in the plane of a and b: e₁₁ = −0.13, e₁₂ = −0.28, e₁₃ = −0.01, e₁₅ = 0.36, e₂₄ = −0.01, e₂₆ = −0.02, e₃₁ = −0.27, e₃₂ = −0.72, e₃₃ = −0.32 and e₃₅ = 1.09 C/m².", "Elastic constants, with the atoms free and no field: C₁₁ = 126, C₁₂ = 42.7, C₁₃ = 55.9, C₂₂ = 163, C₂₃ = 45.1, C₃₃ = 122, C₄₄ = 29.0, C₅₅ = 32.2, C₆₆ = 49.1, C₁₅ = −5.2, C₂₅ = 1.9, C₃₅ = −2.5 and C₄₆ = 0.3 GPa.", "The longitudinal e is largest in size along (x, y, z) = (−0.46, 0.00, 0.89), at −0.92 C/m². Of that, +0.01 comes from the electrons with the atoms held, and −0.93 from the atoms' shifts, to which the vibration at 32 cm⁻¹ (55% S and 44% Y, by kinetic energy) gives −0.76.", "The coupling k² of a plate's longitudinal thickness vibration is too unsure to count as a result, since a strain or a vibration is so soft that a small error in its stiffness would change it by more than a quarter. A shear thickness vibration's k² is too unsure to count as a result, since a small error in the forces would change it by more than a quarter.", "A clamped film's transverse coefficient e₃₁,f is too unsure to count as a result, since a small error in the forces would change it by more than a quarter.", "The strain coefficients d are too unsure to count one by one, since together they would change by more than a quarter with C₁₁, C₂₂, … C₆₆ each 1 GPa stiffer and the vibrations stiffer by their likely error. Most of that change comes from the vibrations, the lowest of which is at 32 cm⁻¹. So stiffened, the largest longitudinal d would be 12.0 pC/N and the largest shear coefficient would be 24.9 pC/N. A plate's largest voltage coefficient g is less sensitive, and is 45.1 mV m/N in size, with the field along (x, y, z) = (−0.62, 0.00, 0.78). The hydrostatic coefficient is too unsure to count as a result, since a small error in the forces would change it by more than a quarter.", "Those oversensitive figures came out as follows: the longitudinal k² 2.7%, the shear k² 9.0%, e₃₁,f 1.74 C/m², e₃₁,f²/ε 7.4 GPa, the largest longitudinal d 17.0 pC/N, the largest shear coefficient 35.0 pC/N and the hydrostatic coefficient 4.6 pC/N."]}, "run_times": {"this_property": ["r²SCAN DFPT Γ-point phonons, permittivity and Born charges with their ground state (12 atoms, 80 k-points, 240-point k-mesh for the density and further k-points of its own for the field's response): 52 s on 16 vCPUs (AMD EPYC).", "r²SCAN DFPT Γ-point phonons with their ground state (12 atoms, 225 k-points): 1.9 min on 16 vCPUs (Intel Xeon).", "r²SCAN single point with Berry-phase polarisation, 9 runs (12 atoms, 243 k-points): 8 to 36 s each on 16 vCPUs, summing to 2.5 min.", "Together these used 86 vCPU-minutes."]}}